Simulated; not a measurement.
{"property": "formation energy and charge levels of a defect in a 2D semiconductor or insulator", "host": "monolayer WS₂ (2H) under 2% biaxial compression", "formula": "WS2", "defect": "an adatom of K", "symbol": "K_ad", "series": ["Adatoms on monolayer WS₂ under 2% biaxial compression, with what is put in changing", "K_ad in monolayer WS₂, with the biaxial strain changing"], "method": "Plane-wave PAW DFT in our DFT code, on a free-standing monolayer that repeats only in its plane, with no symmetry and no vibrations. r²SCAN+rVV10 made 73 rough relaxations in a cell of 48 sites at one k-point, from different sites, remade bonds, random moves and net spins, and from the lowest neutral shapes among 120 relaxations in a learned potential. The search had no starts from the learned potential PET-MAD. In 3,051 other cases its starts gave a neutral form over 0.1 eV (4% of a typical gap) below the other first starts' in 1.0%, and such a form of another defect in 2.4%. That test covered only neutral states. r²SCAN+rVV10 relaxed the lowest few at each charge in the main cell of 108 sites at Γ, and HSE06, which has no dispersion here, relaxed the lowest few of those, and each charge's shape at the next. r²SCAN+rVV10 also tried HSE06's lowest. rev-vdW-DF2 relaxed only r²SCAN+rVV10's lowest, or failing that HSE06's. Each of these three functionals has its own lattice, which is strained and held. Forces were brought under 0.025 eV/Å. The charges from −2 to +2 were tried. The screened hybrid is a single point on HSE06's structure. It is r²SCAN with a share of exact exchange that follows the sheet's calculated screening, from 7% at short range to 100% at long range. Spin–orbit coupling is only in the values that name it, which are single points with any moment along the normal. Each listed charge's lowest state in the main cell was tested by our DFT code's search for lower electronic states. A charged cell is corrected to a lone defect by our own form of the dielectric-slab correction (after Komsa and others, Phys. Rev. X 4, 031044), with r²SCAN+rVV10's static polarisabilities and the far atoms' potentials.", "lab_check_and_known_error": "This kind missed its lab check for levels, sites and ionisation energies, and passed it for the type of doping. The levels were measured by tunnelling in Mo and W dichalcogenides on substrates, while these sheets are free, and are themselves uncertain by 0.1 to 0.35 eV. With spin–orbit shifts added, HSE06's one-electron levels missed 21 measured depths by 0.30 eV on average (14% of the gap, against a mark of 10%), mostly by being shallower, and ordered 87% of clearly different pairs rightly. Its charge transition levels missed 12 by 0.29 eV (15%), the screened hybrid's by 0.27 (14%), and both ordered only 55% rightly. HSE06 had the measured type of doping in 24 of 26 cases, and the site, shape or spin in 10 of 14, some of them measured on thicker crystals, and two hosts' ionisation energies missed by 3% on average. Before doubtful measurements were set aside those were 25 of 29, 10 of 15 and, for three hosts, 6%. No formation energy was checked against a measurement. In r²SCAN+rVV10, and mostly in Mo and W dichalcogenides, a cell about twice as large moved formation energies and levels by 0.02 eV on average (under 1% of the mean energy or gap), though a shallow carrier's can move by 0.2. In that functional VASP repeated 49 formation energies to 0.02 eV on average (0.7% of their mean size), and 99 levels to under 0.01 eV (0.3% of the gap). In 59 cases from across this kind, a search with three times the starts found an HSE06 state that was over 0.1 eV lower (4% of a typical gap) at 10 of 195 charges, by up to 0.85 eV, though at none in a Mo or W dichalcogenide.", "definitions": "A defect counts as named while its guests stay near their sites and no other atom leaves its own by most of a bond. Other defects of the same atoms, such as swaps, weren't searched in full. Charge transition levels are thermodynamic, between the lowest shapes and spins found at each charge, and include the weakly screened energy of charging a sheet in vacuum. Of the band gaps, only the screened hybrid's and G₀W₀'s have that energy too, so a level just beyond another method's edge (a negative depth) can be inside a free sheet's gap. The screened hybrid's depths can be a few tenths of an eV too large, as its gap is mostly wider than G₀W₀'s and lacks spin–orbit coupling. A substrate or a dielectric would narrow the gap, and make donors and acceptors shallower. A carrier spreads over the cell if its mean weight on the outer half of the atoms is over 60% of that on all. A charge that is only such a carrier isn't counted, and a method that doesn't hold a charge has no value for its levels. A defect that is positive at mid-gap acts as a donor, and one that is negative as an acceptor, while a neutral one may still be a deep trap. There two charges are given where a level lies within 0.1 eV, and a neutral defect's spread carrier counts as given up. The screening length is 2π times the in-plane polarisability. One-electron levels are Kohn–Sham eigenvalues above that method's valence band, aligned by the far atoms with no charge correction. They're among the ten bands on either side of the last filled one, less those that spread over the cell. Without spin or spin–orbit coupling each holds two electrons. HSE06's solid reservoirs have r²SCAN+rVV10's cells, which are scaled to its own minimum unless they hold layers, chains or molecules. In a limit that is rich in one of the host's elements, the monolayer sets the other's, and no further compound is considered. A method in which the monolayer is unstable against its elements has no such limits. Heights count from the bent sheet, and nearest atoms are in Å from the defect's middle, with z along the normal. Moments are Hirshfeld's. A small v is a vacancy.", "notes": ["At the charge +2, r²SCAN+rVV10 didn't hold a further hole at the defect.", "At the charge -1, r²SCAN+rVV10 didn't hold a further electron at the defect.", "At the charge -2, r²SCAN+rVV10 didn't hold a further electron at the defect."], "host_values": {"lattice_constants_Å": {"HSE06": [3.096], "r²SCAN+rVV10": [3.107], "rev-vdW-DF2": [3.11]}, "bonds_in_HSE06_Å": {"W–S": [2.39]}, "band_gap_eV": {"HSE06": 2.55, "screened hybrid": 3.12, "r²SCAN+rVV10": 2.11, "rev-vdW-DF2": 1.87, "r²SCAN+rVV10 with spin–orbit coupling": 1.76}, "valence_band_from_the_vacuum_eV": {"HSE06": -6.03, "screened hybrid": -6.36, "r²SCAN+rVV10": -5.87, "rev-vdW-DF2": -5.84, "r²SCAN+rVV10 with spin–orbit coupling": -5.65}, "static_screening_length_in_r²SCAN+rVV10_Å": 36.9, "formation_energy_eV_per_formula_unit": {"HSE06": -2.7, "r²SCAN+rVV10": -2.5, "rev-vdW-DF2": -2.45}}, "formation_energy_when_neutral_eV": {"caution": "Some of these results are doubtful; see the notes after them.", "from bcc K": {"HSE06": -0.17, "r²SCAN+rVV10": -0.55, "rev-vdW-DF2": -0.5}, "notes_on_the_results": {"caution": ["The defect overlaps its images, so this value depends on the cell's size. In r²SCAN+rVV10 it moves by +0.14 eV from Γ to the zone's boundary. In r²SCAN+rVV10 and rev-vdW-DF2 a carrier spreads over the cell, unlike in HSE06."]}}, "energy_released_as_the_free_neutral_atom_joins_the_sheet_eV": {"HSE06": 1.01, "r²SCAN+rVV10": 1.47, "rev-vdW-DF2": 1.33}, "charge_with_the_Fermi_level_at_mid_gap": {"HSE06": "+1", "screened hybrid": "+1", "r²SCAN+rVV10": "+1", "rev-vdW-DF2": "+1"}, "charges_stable_within_the_gap": {"HSE06": [1, 0], "screened hybrid": [1, 0]}, "charge_transition_levels": [{"transition": "(+1/0)", "caution": "Some of these results are doubtful; see the notes after them.", "from_the_vacuum_eV": {"HSE06": -4.01, "screened hybrid": -4.1, "r²SCAN+rVV10": -4.2, "rev-vdW-DF2": -4.42, "r²SCAN+rVV10 with spin–orbit coupling": -4.28}, "above_the_valence_band_eV": {"HSE06": 2.03, "screened hybrid": 2.26, "r²SCAN+rVV10": 1.66, "rev-vdW-DF2": 1.43, "r²SCAN+rVV10 with spin–orbit coupling": 1.37}, "below_the_conduction_band_eV": {"HSE06": 0.52, "screened hybrid": 0.86, "r²SCAN+rVV10": 0.44, "rev-vdW-DF2": 0.45, "r²SCAN+rVV10 with spin–orbit coupling": 0.39}, "notes_on_the_results": {"caution": ["The defect overlaps its images, so this value depends on the cell's size. In r²SCAN+rVV10 it moves by +0.14 eV from Γ to the zone's boundary. In the screened hybrid, r²SCAN+rVV10, rev-vdW-DF2 and r²SCAN+rVV10 with spin–orbit coupling a carrier spreads over the cell, unlike in HSE06."]}}], "agreement_of_the_methods": "HSE06, r²SCAN+rVV10 and rev-vdW-DF2 agree on the sign of the formation energy from the elements, and span 0.38 eV, or 69% of the largest. HSE06, screened hybrid, r²SCAN+rVV10 and rev-vdW-DF2 agree on its charge at mid-gap. From the vacuum, the 4 functionals' (+1/0) levels span 0.41 eV, or 16% of HSE06's gap.", "states": [{"charge": 1, "method": "HSE06", "net_spin_μB": 0, "structure": "One K lies 2.71 Å beyond the sheet's outer plane of atoms, in line with a site of W along the normal, with 3 S at 3.25 Å and 1 W at 4.28 Å.", "Bader_charges_e": ["K +0.93"], "one_electron_levels_in_the_gap_eV": {"HSE06": [], "r²SCAN+rVV10 with spin–orbit coupling": []}, "charge_correction_eV": 1.22, "nearest_atoms": ["K 0.00 0.00 4.29", "S 0.00 1.79 1.58", "S 1.56 -0.90 1.58", "S -1.56 -0.90 1.58", "W 0.00 -0.01 0.01"]}, {"charge": 0, "method": "HSE06", "net_spin_μB": 1, "structure": "One K lies 2.60 Å beyond the sheet's outer plane of atoms, in line with a site of W along the normal, with 3 S at 3.13, 3.15 and 3.17 Å and 1 W at 4.17 Å.", "largest_moments_μB": ["W 0.08"], "Bader_charges_e": ["K +0.89"], "one_electron_levels_in_the_gap_eV": {"HSE06": ["2.26: up, filled, 51% on S, 46% on W"], "r²SCAN+rVV10 with spin–orbit coupling": []}, "nearest_atoms": ["K 0.00 0.00 4.18", "S -1.54 -0.90 1.61", "S 0.01 1.79 1.59", "S 1.57 -0.91 1.59", "W 0.00 -0.02 0.01"], "next_states_found": [{"higher_by_eV": {"HSE06": 0.02}, "net_spin_μB": 1, "structure": "One K lies 2.64 Å beyond the sheet's outer plane of atoms, in a hollow, with 3 S at 3.18 Å."}]}], "lowest_neutral_shapes_of_the_search": [{"method": "r²SCAN+rVV10, roughly, in the small cell", "above_the_lowest_eV": 0.0, "net_spin_μB": 1, "structure": "One K lies 2.47 Å beyond the sheet's outer plane of atoms, in line with a site of W along the normal, with 3 S at 3.04 and 3.08 (×2) Å and 1 W at 4.05 Å."}, {"method": "r²SCAN+rVV10, roughly, in the small cell", "above_the_lowest_eV": 0.04, "net_spin_μB": 1, "structure": "One K lies 2.51 Å beyond the sheet's outer plane of atoms, in a hollow, with 3 S at 3.06, 3.09 and 3.12 Å."}], "run_times": ["r²SCAN+rVV10 single point in our DFT code (48 atoms): 15 s on 4 vCPUs (AMD EPYC).", "r²SCAN+rVV10 rough relaxations of the search, up to eight in turn, in our DFT code, 15 runs (49 atoms): 30 to 11,784 s each on 4 vCPUs (AMD EPYC 9755).", "relaxations with a learned potential, and not DFT (49 atoms): 2 s on one shared H100.", "r²SCAN+rVV10 single point in our DFT code, 4 runs (108 to 109 atoms): 39 to 152 s each on 16 vCPUs (AMD EPYC 9755, Intel Xeon).", "r²SCAN+rVV10 relaxation in our DFT code, 10 runs (109 atoms): 49 to 999 s each on 16 vCPUs (AMD EPYC 9755, Intel Xeon 6975P-C).", "HSE06 single point in our DFT code (108 atoms): 9 s on one H200.", "HSE06 relaxation in our DFT code, 4 runs (109 atoms): 12 to 20 s each on one H100.", "HSE06 search for a lower electronic state in our DFT code, 3 runs (109 atoms): 30 to 35 s each on one H100.", "r²SCAN+rVV10 search for a lower electronic state in our DFT code, 4 runs (109 atoms): 294 to 347 s each on 16 vCPUs (AMD EPYC 9755).", "screened hybrid single point in our DFT code (108 atoms): 482 s on 16 vCPUs (AMD EPYC).", "screened hybrid single point with a search for a lower electronic state in our DFT code, 2 runs (109 atoms): 30 to 93 s each on one H100.", "rev-vdW-DF2 single point in our DFT code (108 atoms): 51 s on 16 vCPUs (AMD EPYC 9755).", "rev-vdW-DF2 relaxation with a search for a lower electronic state in our DFT code, 2 runs (109 atoms): 82 to 148 s each on 16 vCPUs (AMD EPYC 9755, Intel Xeon 6975P-C).", "r²SCAN+rVV10 spin–orbit single point in our DFT code (108 atoms): 10 s on one H100.", "r²SCAN+rVV10 spin–orbit single point with a search for a lower electronic state in our DFT code, 2 runs (109 atoms): 16 to 30 s each on one H100."]}